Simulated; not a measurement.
{"formula": "AgBiP2Se6", "space_group": "R-3", "property": "self-trapping of a carrier as a small polaron", "of": {"carrier": "electron"}, "method": {"name": "r²SCAN+rVV10 supercell at one k-point, searched from several distortions in PBEsol, with the carrier's self-interaction avoided by taking its energy from an orbital of the distorted, neutral cell and its forces from a run with a twentieth of it, and corrected for the cell's size", "program": "VASP 6.6.1, with our DFT code for the permittivities, and pydefect 0.10.1 for the correction", "known_error": "In 34 cases in oxides and halides, of which only three were free holes, it agreed with measurement on whether a carrier traps itself."}, "notes": ["The remaining notes are on the crystal's structure and ground state.", "r²SCAN+rVV10 puts Cu's and Ag's filled d levels too high, so such a compound's gap is typically 0.6 to 1.1 eV too narrow, and can close.", "With spin–orbit coupling a gap in r²SCAN+rVV10 is usually too narrow, so it needn't be nearer the real one than the gap without."], "caution": "Some of these results are doubtful; see the notes after them.", "structure": {"cell": {"a": 6.665, "c": 40.044}, "sites": [["Ag", "6c", 0, 0, 0.0932], ["Bi", "6c", 0, 0, 0.4125], ["P", "6c", 0, 0, 0.2223], ["P", "6c", 0, 0, 0.2789], ["Se", "18f", 0.0009, 0.3746, 0.6274], ["Se", "18f", 0.0113, 0.6475, 0.8716]], "relaxed_in": "r²SCAN+rVV10", "starting_structure": "a measured one from the Crystallography Open Database"}, "values": {"trapping_energy_eV": null}, "ground_state": {"method": "r²SCAN+rVV10", "program": "our DFT code", "energy_above_hull_meV_per_atom": 0, "magnetic_order": "none"}, "notes_on_the_results": {"notes": ["The supercell has 60 atoms, and its images lie 11.5 Å apart. In that cell, at one mean-value k-point, away from Γ, VASP relaxed four starting distortions with PBEsol, and then with r²SCAN+rVV10 the two lowest that stayed localised. In r²SCAN+rVV10, at that k-point, the undistorted cell's lowest empty orbital is 51% on Se, 34% on Bi and 13% on P, counting only what lies within spheres about the atoms, which would miss much of it if it is s-like. The electron's level is the energy of the lowest empty orbital of the distorted, neutral cell.", "The numbers below aren't settled, and the electron may not be trapped at all, since it is spread over many atoms, and bound only by the correction for the cell's size.", "The electron may trap itself, but gains only 0.11 eV over a free one at the conduction-band bottom, which is within this method's error. Its level lies 0.77 eV below that edge, and the distortion costs 0.66 eV of that. But little of this electron lies on any one atom. Beside defects, such electrons came out up to 1 eV deeper than in HSE06, so it may really be free.", "20% of its orbital is on one Se, with 18% on one P and 27% in all on two more Se nearby. The first Se's bond to P, of 2.18 Å, lengthens by 0.16 Å, its bond to Bi, of 2.97 Å, shortens by 0.15 Å, and its bond to Ag, of 3.05 Å, shortens by 0.19 Å. The Se moves 0.30 Å relative to those neighbours.", "These energies already include pydefect's correction for the cell's small size, mostly for the ions' polarisation beyond it. It lowers the electron's energy by 0.11 eV and deepens its level by 0.22 eV, but those parts depend on the supercell, and only the totals belong to the crystal. The correction uses a high-frequency permittivity of 6.3 to 10.4 by axis, and a static permittivity taken as 8 to 25 by axis. In our DFT code's perturbation theory with r²SCAN a polar vibration is too near zero in frequency to fix the permittivity, and that vibration is taken as real and very soft.", "Other starting structures left the electron on a single Bi (one with 6 Se neighbours), 0.17 eV higher. Spin–orbit coupling is left out, which on Se could change the trapping energy by a tenth of an eV or more.", "Hopping barrier: not settled, since at a hop's midpoint the carrier spreads too far for this cell to show whether it is still bound.", "The remaining notes are on the crystal's structure and ground state.", "The ground state's band edges weren't searched for again with spin–orbit coupling, so its gap with that may be too wide."]}, "run_times": {"this_property": ["Our DFT code, r²SCAN single point (20 atoms, 25 k-points): 11 s on 4 vCPUs (AMD EPYC).", "Our DFT code, r²SCAN single point (20 atoms, 98 k-points): 10 s on 16 vCPUs (AMD EPYC).", "Our DFT code, r²SCAN single point with band energies, 3 runs (20 atoms, 25 k-points): from 8 s (bands at 19 k-points) to 10 s (bands at 41 k-points) on 16 vCPUs (AMD EPYC), summing to 27 s.", "Our DFT code, r²SCAN DFPT Γ-point phonons, permittivity and Born charges with their ground state (20 atoms, 32 k-points, further k-points of its own for the field's response): 3.4 min on 16 vCPUs (AMD EPYC).", "pydefect, finite-size charge corrections, 9 runs: 2 to 3 s each on 4 vCPUs (Intel Xeon), summing to 21 s."]}}